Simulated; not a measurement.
{"formula": "Ba2Zn4InGa3", "space_group": "P-4m2", "property": "plasma frequency and Fermi velocity", "method": {"name": "r²SCAN", "program": "The DFT code and BoltzTraP2 26.3.1", "known_error": "In our tests on 28 metals, its plasma frequencies missed the measured ones by 13% in the median and were mostly too high, most of all in the magnets Fe and FeSn, at 1.7 and 2.6 times the measured."}, "notes": ["BoltzTraP2 interpolated the bands from 594 irreducible k-points. The sums over the Fermi surface are at 300 K, without spin–orbit coupling. The plasma frequency is Drude's, unscreened. All electrons are taken to have one mean free path λ, which isn't calculated. Correlations that make electrons heavier are left out."], "values": {"plasma_frequency_eV": 5.19, "rms_fermi_velocity_1e5_m_per_s": 7.59, "resistivity_times_mean_free_path_1e-16_ohm_m2": 14.4, "lowest_plasma_frequency_eV": 4.46, "highest_plasma_frequency_eV": 5.52, "resistivity_times_mean_free_path_along_best_axis_1e-16_ohm_m2": 12.6, "resistivity_times_mean_free_path_along_worst_axis_1e-16_ohm_m2": 20.0}, "structure": {"cell": {"a": 4.525, "c": 11.118}, "sites": [["Ba", "2g", 0, 0.5, 0.2413], ["Zn", "1a", 0, 0, 0], ["Zn", "1b", 0.5, 0.5, 0], ["Zn", "2g", 0, 0.5, 0.6402], ["In", "1c", 0.5, 0.5, 0.5], ["Ga", "1d", 0, 0, 0.5], ["Ga", "2g", 0, 0.5, 0.8782]], "relaxed_in": "r²SCAN", "starting_structure": "a calculated one from the Alexandria database"}, "ground_state": {"method": "r²SCAN", "program": "dft", "energy_above_hull_meV_per_atom": 43, "magnetic_order": "none"}, "notes_on_the_results": {"notes": ["The plasma frequency is 5.52 eV in the ab plane and 4.46 along c, with a root mean square of 5.19. On their own k-mesh, these sums have 0.41 states per eV and atom at the Fermi level.", "The resistivity times λ is 12.6 × 10⁻¹⁶ Ω m² in the ab plane and 20.0 along c, with a harmonic mean of 14.4."]}, "run_times": {"this_property": ["r²SCAN single point with band energies (10 atoms, 196 k-points, bands at 42 k-points): 22 s on 4 vCPUs (AMD EPYC).", "r²SCAN single point with band energies, 6 runs (10 atoms, 196 k-points): from 15 s (bands at 105 k-points) to 46 s (bands at 320 k-points) on 16 vCPUs (AMD EPYC), summing to 2.6 min.", "BoltzTraP2, band interpolation and Boltzmann transport, 4 runs (10 atoms, 6 bands): from 7 s (42 irreducible k-points) to 8 s (594 irreducible k-points) on 4 vCPUs (AMD EPYC), summing to 30 s.", "Together these used 45 vCPU-minutes."]}}